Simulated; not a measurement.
{"property": "segregation of a dopant, solute or vacancy to a planar fault", "host": "Pt", "host_structure": "fcc", "fault": "intrinsic stacking fault on (1 1 1)", "guest": "Ir on a site of Pt", "series": ["Guests on sites of Pt at the intrinsic stacking fault on (1 1 1) in fcc Pt"], "definition": "A segregation energy is that of the cell with the guest at a site, less that with it at the reference, 12.6 Å from the fault's middle. A negative one means that the fault binds the guest.", "method": "r²SCAN, with plane waves and PAW, in a fixed periodic cell of 132 sites, in which the faults lie 25 Å apart and the guest 9.7 Å from its images. The learned potential PET-MAD, which knows no charge, relaxed 15 starts, with the guest or its neighbours pushed off each site. r²SCAN relaxed every atom, from each ideal site, keeping each start's symmetry. The plane waves faded out smoothly about a cutoff of 570 eV, with Gaussian smearing of 0.2 eV, and energies are taken to zero width. It was relaxed on 4×4×1 k-points, and its energy is on 7×7×2. The DFT code's search for lower electronic states ran on each final structure, on the coarser mesh, and included magnetic ones. PBEsol and RPBE repeated the main sites as single points on r²SCAN's structures, at 330 and 330 eV. The structures were scaled by 0.994 for PBEsol and 1.013 for RPBE, which brings the pure host to that functional's own volume. There is no spin–orbit coupling, and no vibration or temperature. Neighbours are listed out to 3.40 Å, or to 1.22 times the nearest one's distance if that is more.", "known_errors": "No segregation energy has been checked directly. The changes that they imply in an intrinsic fault's energy missed their check against four measured alloys of Cu and Ag, with 5 to 10% of solute: all fell, as measured, but the median error was 75% (8 mJ/m²), and the three of Cu fell too far. Wider or longer cells, or denser k-meshes, moved the energies of ten substitutional solutes in nonmagnetic elemental metals by 0.005 eV (5%) on average, and at most by 0.02. Larger cells weren't tried in compounds. A search with three times the starts and no symmetry changed one of 13 cases drawn at random, none of them an interstitial, by over 0.01 eV. That was Ni in TiN, by 0.06, which can leave its site in several directions. A metal's expansion is an estimate, corrected by the finer mesh's stress and a guessed stiffness, and can differ by 0.05 Å from its relaxed structure's.", "segregation_energy_on_the_site_nearest_the_fault's_middle_eV": {"r2SCAN": 0.037, "PBEsol": 0.025, "RPBE": 0.029}, "agreement": "The methods agree on the sign. They span 0.012, or 40% of their mean size.", "lowest_site_near_the_fault": {"height_ang": -5.73, "segregation_energy_eV": {"r2SCAN": -0.018, "PBEsol": -0.019, "RPBE": -0.018}}, "sites": [{"height_ang": -1.17, "segregation_energy_eV": {"r2SCAN": 0.037, "PBEsol": 0.025, "RPBE": 0.029}, "r2SCAN": {"without_the_guest": {"stacking": "hexagonal", "neighbours_ang": "6 Pt at 2.787, 3 Pt at 2.806, 3 Pt at 2.832", "bader_charge_e": -0.01}, "neighbours_ang": "6 Pt at 2.766, 3 Pt at 2.779, 3 Pt at 2.810", "move_off_the_site_ang": 0.0, "bader_charge_e": 0.17, "segregation_on_the_coarser_mesh_eV": 0.037}}, {"height_ang": -3.46, "segregation_energy_eV": {"r2SCAN": 0.014, "PBEsol": 0.01, "RPBE": 0.01}, "r2SCAN": {"without_the_guest": {"stacking": "cubic", "neighbours_ang": "3 Pt at 2.781, 6 Pt at 2.787, 3 Pt at 2.806", "bader_charge_e": 0.01}, "neighbours_ang": "3 Pt at 2.755, 6 Pt at 2.770, 3 Pt at 2.781", "move_off_the_site_ang": 0.0, "bader_charge_e": 0.19, "segregation_on_the_coarser_mesh_eV": 0.007}}, {"height_ang": -5.73, "segregation_energy_eV": {"r2SCAN": -0.018, "PBEsol": -0.019, "RPBE": -0.018}, "r2SCAN": {"without_the_guest": {"stacking": "cubic", "neighbours_ang": "6 Pt at 2.783, 6 Pt at 2.787", "bader_charge_e": 0.0}, "neighbours_ang": "3 Pt at 2.754, 3 Pt at 2.764, 6 Pt at 2.770", "move_off_the_site_ang": 0.01, "bader_charge_e": 0.19, "segregation_on_the_coarser_mesh_eV": -0.023}}, {"height_ang": -10.28, "segregation_energy_eV": {"r2SCAN": 0.004}, "r2SCAN": {"without_the_guest": {"stacking": "cubic", "neighbours_ang": "12 Pt at 2.787", "bader_charge_e": 0.0}, "neighbours_ang": "6 Pt at 2.764, 6 Pt at 2.770", "move_off_the_site_ang": 0.0, "bader_charge_e": 0.18, "segregation_on_the_coarser_mesh_eV": 0.01}}, {"height_ang": -12.56, "role": "the reference", "stands_at_eV": 0.0, "r2SCAN": {"without_the_guest": {"stacking": "cubic", "neighbours_ang": "12 Pt at 2.787", "bader_charge_e": 0.0}, "neighbours_ang": "6 Pt at 2.764, 6 Pt at 2.770", "move_off_the_site_ang": 0.0, "bader_charge_e": 0.19}}], "change_in_the_fault's_energy_for_each_percent_of_those_sites_mJ_per_m2": {"about": "It's an estimate for dilute guests spread at random, with no segregation. One part sums the energies on the 6 atomic planes of Pt nearest the fault, and is uncertain by about 0.7, from the reference alone. The other is from the fault's own stress, as each per cent changes the lattice by −0.025%, taken as alike along all axes.", "r2SCAN": 0.6, "its_parts": {"from_the_sites": 1.6, "from_the_lattice": -1.0}}, "relaxation_volume_at_the_reference_from_the_cell's_pressure_r2SCAN_ang3": -1.1, "clean_fault_r2SCAN": {"energy_mJ_per_m2": 336, "expansion_along_the_normal_ang": 0.08, "volume_for_each_site_ang3": 15.36}, "perfect_crystal_r2SCAN": {"space_group": "Fm-3m (225)", "unstrained_cell_to_which_the_indices_refer": {"a_ang": 3.942, "b_ang": 3.942, "c_ang": 3.942, "alpha": 90.0, "beta": 90.0, "gamma": 90.0}, "bulk_modulus_at_fixed_shape_and_sites_GPa": 271}, "structures_r2SCAN": {"about": "The atoms are those nearest the guest, in Å from it, with z along the fault's normal.", "cell_ang": [[8.361, -4.827, 0.0], [0.0, 9.655, 0.0], [0.0, 0.0, 25.116]], "at_a_height_of_-1.17_ang": ["Ir 0.000 0.000 0.000", "Pt 1.381 2.396 0.004", "Pt 2.766 -0.002 0.004", "Pt -1.385 -2.395 0.004", "Pt 1.385 -2.395 0.004", "Pt -2.766 -0.002 0.004", "Pt -1.381 2.396 0.004", "Pt 1.384 0.799 -2.274", "Pt 0.000 -1.598 -2.274", "Pt -1.384 0.799 -2.274", "Pt 1.384 0.799 2.312", "Pt 0.000 -1.598 2.312", "Pt -1.384 0.799 2.312", "Pt -2.796 -1.614 -2.296", "Pt 2.796 -1.614 -2.296", "Pt 0.000 3.229 -2.296", "Pt -2.794 -1.613 2.335", "Pt 2.794 -1.613 2.335", "Pt 0.000 3.226 2.335", "Pt 0.000 0.000 4.629", "Pt 4.178 2.412 0.004", "Pt 0.000 -4.825 0.004", "Pt -4.178 2.412 0.004", "Pt -1.395 -0.805 -4.554", "Pt 0.000 1.611 -4.554", "Pt 1.395 -0.805 -4.554", "Pt 2.781 3.218 -2.292", "Pt 4.178 0.800 -2.292", "Pt -1.396 -4.018 -2.292", "Pt 1.396 -4.018 -2.292"], "at_the_reference": ["Ir 0.000 0.000 0.000", "Pt 1.382 0.798 -2.256", "Pt -1.382 -0.798 2.256", "Pt 1.382 -0.798 2.256", "Pt 0.000 -1.596 -2.256", "Pt 0.000 1.596 2.256", "Pt -1.382 0.798 -2.256", "Pt 1.385 2.399 0.000", "Pt 2.770 0.000 0.000", "Pt -1.385 -2.399 0.000", "Pt 1.385 -2.399 0.000", "Pt -2.770 0.000 0.000", "Pt -1.385 2.399 0.000", "Pt 2.797 1.615 2.279", "Pt -2.797 -1.615 -2.279", "Pt 0.000 -3.230 2.279", "Pt 2.797 -1.615 -2.279", "Pt -2.797 1.615 2.279", "Pt 0.000 3.230 -2.279", "Pt -4.176 -0.799 2.274", "Pt 2.780 3.217 -2.274", "Pt -2.780 -3.217 2.274", "Pt 4.176 0.799 -2.274", "Pt -1.396 -4.016 -2.274", "Pt 2.780 -3.217 2.274", "Pt 1.396 -4.016 -2.274", "Pt 4.176 -0.799 2.274", "Pt -4.176 0.799 -2.274", "Pt -1.396 4.016 2.274", "Pt -2.780 3.217 -2.274"]}, "run_times": ["r²SCAN relaxation of the perfect crystal, in the DFT code (1 atoms): 16 s on 8 vCPUs (AMD EPYC).", "r²SCAN relaxation of a fault, with single points of it and of the perfect crystal, in the DFT code (11 atoms): 445 s on 16 vCPUs (AMD EPYC).", "a search of a guest's sites and forms on the learned potential PET-MAD (132 atoms): 36 s on 16 vCPUs (Intel Xeon).", "r²SCAN runs of the wide cell without a guest, in the DFT code, 2 runs (132 atoms): 90 to 540 s each on 16 vCPUs (AMD EPYC).", "r²SCAN relaxation and single point of a guest at one site, in the DFT code, 5 runs (132 atoms): 1,626 to 2,778 s each on 16 vCPUs (AMD EPYC, Intel Xeon, Intel Xeon 6975P-C).", "PBEsol search for the perfect crystal's volume, in the DFT code (1 atoms): 5 s on 8 vCPUs (AMD EPYC).", "PBEsol single points on r²SCAN's structures, in the DFT code, 4 runs (132 atoms): 332 to 946 s each on 16 vCPUs (AMD EPYC, Intel Xeon, Intel Xeon 6975P-C).", "RPBE search for the perfect crystal's volume, in the DFT code (1 atoms): 5 s on 8 vCPUs (AMD EPYC).", "RPBE single points on r²SCAN's structures, in the DFT code, 4 runs (132 atoms): 306 to 1,108 s each on 16 vCPUs (AMD EPYC, Intel Xeon, Intel Xeon 6975P-C)."]}